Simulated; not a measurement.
{"formula": "TlPrMo2O8", "space_group": "P4/nnc", "property": "relaxed structure and formation energy", "method": {"name": "r²SCAN", "program": "our DFT code", "known_error": "On compounds of trivalent lanthanides with 4f in the core in our tests, it missed measured volumes by 1.5% and five formation enthalpies by 0.1 eV per atom on average. Its competing phases and elements may have used any of our builds. Put on one zero, their energies agreed within 0.13 meV per atom in nine of ten, but about one magnetic run in fifty ended in another state."}, "notes": ["A learned potential took the relaxation's first steps, and DFT finished it. No distortion of lower symmetry was looked for, except any that an order of spins or orbitals brings, so the crystal may be unstable against one.", "The values with spin–orbit coupling rest on a further run, with no atom moved. All the others leave it out. In our tests on six compounds, our DFT code and VASP differed by 0.01 eV per atom on average in the coupling's effect on the formation energy.", "The hull is built from a list of measured and predicted phases of these elements, in the same method. Most of those were relaxed by a learned potential and then loosely by DFT, which in a few left the potential's cell as it was.", "Through its 8 O, Tl shares edges with 4 Pr, and corners with 8 Mo. Through its 8 O, Pr shares edges with 4 Tl, and corners with 8 Mo. Through its 4 O, Mo shares corners with 4 Tl and 4 Pr.", "Pr is calculated as trivalent, with its 4f electrons held in the core, so their moment and levels are left out. Its PAW file is pslibrary's, regenerated with an added f projector that was set by agreement with VASP.", "Holding 4f in the core leaves false steps in formation energy from one lanthanide to the next. In our tests against measurement, and relative to La₂O₃, the sesquioxides in plain r²SCAN are bound too weakly by 0.4 eV for each Pr, 0.25 for Nd and 0.1 for Sm, and too strongly by up to 0.1 for Tb to Er and 0.2 for Tm. Gd's and Lu's, with 4f in the valence, are 0.15 and 0.2 too weak on that scale. The steps are smaller in alloys. The energy above the hull mostly cancels these steps. A frozen 4f shell overstates the lanthanides' contraction. In our r²SCAN tests against measured cells, insulators' volumes were typically 2% too large with Pr or Nd and 1 to 2% too small with Dy to Tm, against 0.5% too large with Y, La or Lu. Pr's filled 4f level can really lie above the anions' bands, and narrow the gap greatly. Pr₂O₃'s measured optical gap is 3.9 eV (quoted by Boust et al., arXiv:2110.00400), while in our test HSE06 gave 5.3 with Pr's 4f shell frozen.", "The gap in r²SCAN is usually too narrow, unless a real 4f level lies inside it.", "Its values with spin–orbit coupling are our DFT code's without it, plus the changes that VASP finds in r²SCAN, since our DFT code can't add it with our PAW files that hold 4f electrons in the core."], "structure": {"origin_choice": 2, "cell": {"a": 6.312, "c": 9.633}, "sites": [["Tl", "2a", 0.25, 0.25, 0.25], ["Pr", "2b", 0.25, 0.25, 0.75], ["Mo", "4d", 0.25, 0.75, 0], ["O", "16k", 0.0585, 0.6329, 0.1102]], "relaxed_in": "r²SCAN", "before_relaxation": {"source": "a calculated one from the Materials Project", "space_group": "P4/nnc", "origin_choice": 2, "cell": {"a": 6.415, "c": 9.764}, "sites": [["Tl", "2a", 0.25, 0.25, 0.25], ["Pr", "2b", 0.25, 0.25, 0.75], ["Mo", "4d", 0.25, 0.75, 0], ["O", "16k", 0.0572, 0.6353, 0.1104]]}}, "values": {"formation_energy_eV_per_atom": -2.422, "energy_above_hull_meV_per_atom": 0, "band_gap_eV": 3.82, "gap_is_direct": false, "least_direct_gap_eV": 3.84, "density_g_per_cm3": 5.76, "volume_Å3_per_atom": 15.99, "magnetic_order_without_4f_moments": "none", "formation_energy_with_spin_orbit_eV_per_atom": -2.405, "band_gap_with_spin_orbit_eV": 3.77, "least_direct_gap_with_spin_orbit_eV": 3.79, "dimensions_of_bonding": 3, "is_polar": false, "nearest_neighbours_Å": {"Mo–O": 1.77, "Pr–O": 2.48, "Tl–O": 3.02}, "neighbours": {"Tl": "8 O at 3.02 Å", "Pr": "8 O at 2.48 Å [PrO₈ square antiprism]", "Mo": "4 O at 1.77 Å [MoO₄ tetrahedron]", "O": "1 Mo at 1.77 Å, 1 Pr at 2.48 Å and 1 Tl at 3.02 Å"}, "shortest_distances_of_other_pairs_Å": {"Tl–Mo": 3.97, "Pr–Mo": 3.97}, "lowest_mixture_of_other_formulas": [{"formula": "Pr2Mo3O12", "space_group": "C2/c", "share_of_atoms": 0.708, "formation_energy_eV_per_atom": -2.698, "structure_is_from": "the Materials Project"}, {"formula": "Tl2MoO4", "space_group": "C2", "share_of_atoms": 0.292, "formation_energy_eV_per_atom": -1.676, "structure_is_from": "the Materials Project"}], "energy_above_that_mixture_meV_per_atom": -21}, "notes_on_the_results": {"notes": ["The formation energy is relative to hcp Tl, double hcp Pr, bcc Mo and O₂ molecules.", "Another structure of this formula, one from the Materials Project in space group Pbcn, lies 2 meV per atom above the crystal, which counts as a tie, and its volume is about 5% larger.", "The relaxed crystal is itself among the listed phases, one from the Materials Project, and the Materials Project or the COD lists a sample in its space group.", "No moments survive from a start with parallel spins.", "The band gap is indirect, from A to a point near k = (0.5, 0.5, 0.25). At their nearest, the two edges' k-points lie 0.16 Å⁻¹ apart. The least direct gap lies at a point near k = (0.5, 0.5, 0.28). Here k is in the reciprocal axes of the conventional cell.", "In VASP's r²SCAN, the gap with spin–orbit coupling is 3.77 eV, against 3.83 eV without it."]}, "run_times": {"relaxation_and_ground_state": ["The learned potential PET-OMat, first guess at the structure, which DFT may not use (24 atoms): 8 s on 4 vCPUs (Intel Xeon).", "Our DFT code, r²SCAN single point (24 atoms, 36 k-points, spin-polarised): 23 s on 4 vCPUs (AMD EPYC).", "Our DFT code, r²SCAN relaxation, 2 runs (24 atoms): 15 s (100 k-points, 2 steps) and 16 s (36 k-points, 7 steps) on 16 vCPUs (AMD EPYC).", "Our DFT code, r²SCAN single point with band energies (24 atoms, 36 k-points, bands at 43 k-points): 17 s on 16 vCPUs (AMD EPYC).", "Our DFT code, r²SCAN single point with band energies (24 atoms, 36 k-points, bands at 15 k-points): 15 s on 4 vCPUs (AMD EPYC)."]}}